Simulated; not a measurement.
{"material": "amorphous Ti₈₆Te₁₄ oxide", "family": "optical oxide films and glasses", "design": {"base": "Ti", "second": "Te", "second_percent": 14, "third": null, "third_percent": 0, "fourth": null, "fourth_percent": 0}, "nominal_atomic_percent": {"O": 66.67, "Te": 4.67, "Ti": 28.67}, "method": "One cell of this glass, which learned potentials quenched from the melt and DFT then relaxed. One cell's values scatter about the glass's. Springs kept the hot anions from pairing. So fast a quench leaves more disorder than a real glass has, and the composition may really crystallise or unmix. VASP then calculated the cells in r²SCAN+rVV10 at one k-point, without spin. A cell counts as relaxed if no force is over 0.15 eV/Å. A learned potential proposes how the ions follow a strain or a field, and directions in which it slides are pinned. That can leave one cell's modulus a fifth too high. The moduli are Voigt's averages, an upper bound. Neighbours are counted within 1.32 times the cation's usual distance to its three nearest anions, and their means are over the cations. The mean bond length averages each kind of bond's median. The formation energy is from the elements' crystals and molecules, whose runs had their own cutoff and k-meshes, with no correction. The electrons' responses are plain r²SCAN's. The spectrum is of independent electrons on a finer mesh, with the empty bands raised by HSE06's shift. Tauc's line is fitted where α is 30,000 to 200,000 per cm, and no gap is given where it ends well below the cells' lowest transitions. The index is at 633 nm, from ε∞ in a finite field, with that spectrum's dispersion.", "check_against_measurements": {"summary": "Against measurements on dense films and bulk glasses of oxides and oxynitrides, this method's mean error, and its root-mean-square error in a change, were: density 1% low and 5% (45 cases); Young's modulus 18% low and 21% (29 cases); index 1% high and 3% (34 cases); dielectric constant κ 3% low and 37% (76 cases); Tauc gap 13% low and 23% (31 cases, and 1 with no value). Over amorphous materials of all sorts, they were 1% high and 2% for 50 bond lengths, and 1% high and 13% for 53 coordination numbers. No formation energy or thermal conductivity was compared.", "properties": {"density": {"bar": "met", "least_change_taken_as_resolved": "12%"}, "Young's modulus": {"bar": "missed, with an error in a change of 21% (23% among films), against a bar of 11% and 64% for predicting no change", "least_change_taken_as_resolved": "26%"}, "refractive index": {"bar": "missed, with an error in a change of 4.1% among films, against a bar of 3.5% and 19% for predicting no change", "least_change_taken_as_resolved": "7%"}, "dielectric constant κ": {"bar": "missed, with an error in a change of 37% (45% among films), against a bar of 15% and 90% for predicting no change", "least_change_taken_as_resolved": "57%"}, "Tauc gap": {"bar": "missed, with an error in a change of 23%, against a bar of 9% and 39% for predicting no change", "least_change_taken_as_resolved": "26%"}, "mean bond length": {"bar": "missed, with an error in a change of 2.7% among films, against a bar of 2% and 22% for predicting no change", "least_change_taken_as_resolved": "4%"}, "mean coordination number": {"bar": "missed, with an error in a change of 13% (15% among films), against a bar of 10% and 69% for predicting no change", "least_change_taken_as_resolved": "17%"}}}, "atoms_in_the_cell": {"O": 68, "Te": 5, "Ti": 29}, "density_g_per_cm3": 4.168, "youngs_modulus_gpa": 107.226, "mean_coordination": 5.206, "mean_bond_length_angstrom": 1.926, "formation_energy_ev_per_atom": -2.972, "static_dielectric_constant": 26.521, "refractive_index": 2.371, "tauc_gap_ev": 3.566, "bulk_modulus_gpa": 85.125, "shear_modulus_gpa": 41.559, "electronic_dielectric_constant": 5.269, "hse06_gap_between_levels_at_gamma_ev": 3.629, "failures": [], "structure_from_the_learned_potential": {"cubic_cell_side_angstrom": 10.711, "positions_angstrom": {"O": [[5.779, 3.523, 4.309], [5.026, 7.614, 6.523], [1.753, 9.752, 9.045], [1.136, 7.281, 9.594], [5.873, 10.308, 7.631], [3.372, 7.532, 8.713], [1.787, 6.205, 3.573], [0.581, 10.476, 0.968], [3.468, 0.903, 8.454], [7.541, 9.006, 9.318], [0.848, 2.13, 4.344], [1.113, 2.998, 1.761], [7.077, 3.905, 6.417], [2.205, 7.719, 5.82], [7.653, 0.889, 4.287], [0.867, 8.341, 3.064], [1.413, 2.822, 7.665], [6.347, 4.341, 10.701], [0.199, 4.64, 9.288], [4.989, 10.175, 5.237], [1.218, 5.667, 0.78], [3.665, 2.007, 5.974], [6.201, 1.606, 6.181], [3.14, 9.337, 3.71], [3.498, 0.074, 1.164], [1.501, 4.279, 5.617], [9.896, 8.999, 10.036], [9.06, 4.865, 0.625], [3.994, 6.864, 4.301], [6.208, 10.581, 2.365], [7.246, 7.736, 1.101], [5.798, 5.549, 2.59], [5.449, 0.145, 10.172], [8.326, 10.134, 6.929], [3.211, 4.941, 9.81], [0.008, 8.645, 7.417], [0.059, 4.813, 2.946], [4.152, 4.827, 5.833], [9.598, 2.274, 10.63], [9.278, 1.854, 6.203], [7.412, 2.31, 1.541], [9.163, 6.693, 9.174], [5.503, 5.592, 8.305], [10.127, 9.979, 4.946], [10.357, 0.582, 8.409], [3.205, 9.54, 6.904], [1.284, 0.669, 6.482], [9.659, 4.702, 6.865], [9.831, 1.429, 2.401], [7.181, 8.987, 4.666], [9.152, 9.639, 2.468], [8.118, 3.483, 8.929], [3.397, 6.111, 1.643], [4.714, 8.345, 2.201], [8.211, 7.451, 6.943], [1.766, 1.582, 10.176], [4.274, 1.409, 3.304], [1.695, 6.056, 7.302], [6.859, 6.151, 4.979], [2.341, 8.243, 0.912], [9.452, 6.985, 4.177], [3.396, 3.938, 3.107], [4.847, 6.902, 10.495], [5.029, 3.109, 8.156], [4.279, 2.68, 0.105], [8.003, 10.602, 0.465], [8.785, 3.422, 4.009], [9.946, 7.318, 1.239]], "Te": [[0.188, 10.184, 3.215], [5.276, 7.465, 8.46], [4.978, 2.995, 2.589], [7.078, 0.146, 9.259], [7.989, 4.965, 7.77]], "Ti": [[7.894, 2.521, 5.252], [5.617, 6.99, 1.424], [3.769, 1.063, 10.358], [2.795, 6.564, 10.494], [8.653, 8.81, 0.763], [1.371, 0.969, 8.448], [2.527, 5.811, 5.514], [10.585, 6.704, 2.889], [0.307, 1.673, 0.693], [0.653, 4.546, 7.572], [10.417, 2.983, 3.271], [4.305, 0.317, 6.937], [7.809, 0.675, 2.213], [8.054, 3.485, 0.135], [2.833, 7.708, 2.676], [3.916, 8.569, 5.411], [6.875, 10.475, 5.678], [5.358, 5.508, 4.351], [1.852, 2.352, 5.859], [1.016, 9.061, 10.527], [9.105, 8.329, 8.326], [9.989, 0.219, 6.569], [10.301, 5.909, 10.452], [8.017, 7.505, 5.167], [5.177, 3.187, 6.388], [4.878, 4.206, 9.644], [4.423, 10.347, 2.644], [1.767, 8.116, 7.684], [1.923, 4.736, 2.209]]}}, "structure_relaxed_by_dft": {"cubic_cell_side_angstrom": 10.745, "positions_angstrom": {"O": [[5.779, 3.553, 4.288], [5.01, 7.635, 6.567], [1.762, 9.77, 9.083], [1.141, 7.299, 9.652], [5.884, 10.418, 7.619], [3.379, 7.534, 8.773], [1.79, 6.247, 3.606], [0.568, 10.477, 0.983], [3.466, 0.89, 8.468], [7.571, 9.06, 9.244], [0.842, 2.165, 4.344], [1.116, 3.027, 1.751], [7.134, 3.903, 6.423], [2.207, 7.732, 5.857], [7.721, 0.911, 4.272], [0.849, 8.378, 3.086], [1.38, 2.809, 7.681], [6.422, 4.287, 10.648], [0.248, 4.665, 9.312], [4.98, 10.204, 5.239], [1.249, 5.681, 0.785], [3.669, 2.028, 6.03], [6.221, 1.643, 6.094], [3.107, 9.362, 3.76], [3.478, 0.1, 1.225], [1.525, 4.293, 5.643], [9.914, 8.997, 10.114], [9.142, 4.824, 0.611], [4.011, 6.916, 4.312], [6.155, 0.04, 2.4], [7.269, 7.818, 1.101], [5.844, 5.648, 2.576], [5.406, 10.701, 10.183], [8.317, 10.282, 6.868], [3.276, 4.937, 9.939], [0.013, 8.579, 7.481], [0.084, 4.844, 2.971], [4.167, 4.843, 5.818], [9.682, 2.23, 10.633], [9.381, 1.944, 6.177], [7.51, 2.305, 1.473], [9.193, 6.676, 9.226], [5.468, 5.613, 8.35], [10.188, 10.01, 4.975], [10.385, 0.526, 8.393], [3.198, 9.564, 6.935], [1.302, 0.675, 6.487], [9.698, 4.782, 6.889], [9.883, 1.423, 2.406], [7.192, 9.022, 4.667], [9.202, 9.678, 2.522], [8.244, 3.458, 8.893], [3.407, 6.178, 1.69], [4.715, 8.437, 2.24], [8.196, 7.529, 6.988], [1.773, 1.528, 10.196], [4.112, 1.432, 3.419], [1.733, 6.049, 7.346], [6.831, 6.183, 5.04], [2.35, 8.28, 0.924], [9.46, 7.015, 4.248], [3.425, 3.982, 3.091], [4.859, 6.968, 10.561], [5.085, 3.104, 8.136], [4.35, 2.587, 0.008], [7.992, 10.578, 0.498], [8.811, 3.449, 3.98], [9.969, 7.295, 1.3]], "Te": [[0.205, 10.227, 3.251], [5.276, 7.478, 8.492], [4.934, 2.914, 2.655], [7.037, 0.118, 9.298], [8.02, 4.954, 7.786]], "Ti": [[7.951, 2.546, 5.241], [5.633, 7.096, 1.445], [3.77, 0.984, 10.379], [2.836, 6.584, 10.552], [8.736, 8.832, 0.846], [1.365, 0.95, 8.456], [2.539, 5.83, 5.549], [10.605, 6.733, 2.967], [0.339, 1.653, 0.709], [0.659, 4.557, 7.583], [10.449, 3.007, 3.253], [4.28, 0.325, 6.937], [7.845, 0.697, 2.201], [8.134, 3.458, 0.073], [2.817, 7.757, 2.699], [3.906, 8.601, 5.446], [6.879, 10.549, 5.648], [5.363, 5.555, 4.312], [1.843, 2.356, 5.868], [1.023, 9.074, 10.564], [9.148, 8.292, 8.391], [9.99, 0.278, 6.559], [10.369, 5.899, 10.493], [7.998, 7.542, 5.209], [5.195, 3.212, 6.366], [4.917, 4.162, 9.651], [4.401, 10.403, 2.703], [1.778, 8.122, 7.728], [1.933, 4.781, 2.222]]}}, "run_times": ["melt and quench on the learned potential PET-MAD-S 1.6 (with VASP's single points, to correct its pressure), 6 runs (99 to 102 atoms): 6,008 to 8,518 s each on 4 vCPUs (AMD EPYC, Intel Xeon).", "r²SCAN+rVV10 relaxation in VASP, 6 runs (99 to 102 atoms): 580 to 1,631 s each on 16 vCPUs (AMD EPYC, Intel Xeon).", "r²SCAN response to a field in VASP, 4 runs (99 to 102 atoms): 1,293 to 2,056 s each on 16 vCPUs (AMD EPYC, Intel Xeon).", "r²SCAN+rVV10 force constants in VASP, 4 runs (99 to 102 atoms): 550 to 720 s each on 16 vCPUs (AMD EPYC).", "r²SCAN+rVV10 elastic constants in VASP, 6 runs (99 to 102 atoms): 1,005 to 2,178 s each on 16 vCPUs (AMD EPYC, Intel Xeon).", "HSE06 levels in VASP, 4 runs (99 to 102 atoms): 255 to 362 s each on 16 vCPUs (AMD EPYC).", "r²SCAN optical spectrum in VASP, 4 runs (99 to 102 atoms): 636 to 1,373 s each on 16 vCPUs (AMD EPYC)."]}